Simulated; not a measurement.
{"formula": "K4Na2BiP", "space_group": "P-6m2", "property": "orbital make-up of the electronic states", "method": {"name": "r²SCAN+rVV10, with Löwdin's projections of the states", "program": "our DFT code", "known_error": "In our tests on 61 crystals, our DFT code and VASP agreed within 0.05 eV on a centre and 1 point on a share nine times in ten, but another choice of orbitals often changes a share by 10 to 60% of itself, and typically moves a centre by 0.1 eV, or by 0.3 for an early metal's d and 0.7 for a metal's p."}, "notes": ["Our DFT code projects the states on free atoms' orbitals, made orthogonal by Löwdin's method, and our own script averages over energy, so counts and shares are approximate.", "A shell's centre is the mean energy of the middle 80% of its filled states, over all its element's atoms, and its marks are the means around their 10% and 90% points. Its count includes its share of the bonds, so a formally empty shell has one too.", "Energies are from the valence-band top, and states are counted down to −17 eV. A shell may have gaps between its marks, so its centre is a mean and needn't be a level. Weight in a distant band can pull a mark far out, and the centre too.", "The shares of the highest filled and the lowest empty state are means over any states that are degenerate with them. Those within 0.3 eV can differ, since a flatter band nearby can outweigh that state.", "These states are calculated without spin–orbit coupling, which would split Bi 6p, and could mix or swap the make-up of the band edges.", "The remaining notes are on the crystal's structure and ground state.", "Without spin–orbit coupling, the gap in r²SCAN+rVV10 of a compound of Pb, Bi or Po can be far wider than the real one, as it is in PbTe and Bi₂Te₃.", "With spin–orbit coupling a gap in r²SCAN+rVV10 is usually too narrow, so it needn't be nearer the real one than the gap without."], "caution": "Some of these results are doubtful; see the notes after them.", "structure": {"cell": {"a": 5.448, "c": 10.642}, "sites": [["K", "2g", 0, 0, 0.3453], ["K", "2h", "1/3", "2/3", 0.1775], ["Na", "1e", "2/3", "1/3", 0], ["Na", "1f", "2/3", "1/3", 0.5], ["Bi", "1a", 0, 0, 0], ["P", "1d", "1/3", "2/3", 0.5]], "relaxed_in": "r²SCAN+rVV10", "starting_structure": "a calculated one from the Open Quantum Materials Database"}, "values": {"filled_shells": {"K 3p": {"electrons_per_atom": 6.0, "centre_eV": -14.91, "lower_mark_eV": -15.2, "upper_mark_eV": -14.7}, "Bi 6s": {"electrons_per_atom": 1.8, "centre_eV": -9.29, "lower_mark_eV": -9.4, "upper_mark_eV": -9.2}, "Bi 6p": {"electrons_per_atom": 4.8, "centre_eV": -0.67, "lower_mark_eV": -1.5, "upper_mark_eV": -0.2}, "P 3p": {"electrons_per_atom": 4.7, "centre_eV": -0.7, "lower_mark_eV": -1.4, "upper_mark_eV": -0.4}}, "shares_within_0.3_eV_of_the_valence_band_top_percent": {"Bi 6p": 88, "P 3p": 6, "the rest": 6}, "shares_within_0.3_eV_of_the_conduction_band_bottom_percent": {"Bi 6s": 8, "Bi 6p": 8, "P 3p": 6, "the rest": 78}, "shares_of_the_highest_filled_state_percent": {"Bi 6p": 91, "P 3p": 4, "the rest": 5}, "shares_of_the_lowest_empty_state_percent": {"Bi 6s": 11, "the rest": 89}}, "ground_state": {"method": "r²SCAN+rVV10", "program": "our DFT code", "energy_above_hull_meV_per_atom": 22, "magnetic_order": "none"}, "notes_on_the_results": {"notes": ["The highest energy at which K 3p holds most of the states is −14.62 eV, and the next band begins 5.20 eV above that.", "The rest of the states lies in shells that aren't named, such as most elements' outer s, or in no orbital, as between the atoms. At the conduction-band bottom it is so large that the named shells are a poor description. Most metals' empty p shells aren't projected on, so their neighbours' counts and shares take in part of that weight."]}, "run_times": {"this_property": ["Our DFT code, r²SCAN+rVV10 single point with density of states (8 atoms, 108 k-points, 864-point k-mesh for the density of states): 32 s on 16 vCPUs (Intel Xeon)."]}}